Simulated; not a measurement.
{"formula": "Pd6Te", "space_group": "R-3m", "property": "Bader charges", "method": {"name": "r²SCAN, with Bader's analysis of the density", "program": "our DFT code", "known_error": "In our tests on over 100 crystals, our DFT code's and VASP's mean charges of an element differed by 0.01 e in the median, and by about 0.3 e at most, in perchlorates, where our DFT code's match a calculation with all the electrons."}, "notes": ["A Bader charge is not an oxidation state: in a salt it's usually smaller, and in an alloy it also counts how the atoms share the space.", "Our own script averages the atoms' charges, and gives any maximum of the density on a bond between two like atoms of a non-metal or metalloid to those atoms.", "Electrons between the atoms, as in an electride, count as an atom's unless the density has a maximum there.", "The values leave out spin–orbit coupling."], "structure": {"cell": {"a": 4.487, "c": 19.151}, "sites": [["Pd", "6c", 0, 0, 0.1403], ["Pd", "6c", 0, 0, 0.2876], ["Pd", "6c", 0, 0, 0.4327], ["Te", "3a", 0, 0, 0]], "relaxed_in": "r²SCAN", "starting_structure": "a calculated one from the Alexandria database"}, "values": {"mean_charges_e": {"Pd": -0.07, "Te": 0.44}, "mean_basin_volumes_Å3": {"Pd": 15.5, "Te": 18.0}}, "ground_state": {"method": "r²SCAN", "program": "our DFT code", "energy_above_hull_meV_per_atom": 43, "magnetic_order": "none"}, "run_times": {"this_property": ["Our DFT code, r²SCAN single point with Bader charges (7 atoms, 864 k-points): 16 s on 4 vCPUs (AMD EPYC)."]}}